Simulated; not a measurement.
{"formula": "C2H8N10", "space_group": "P2_1/c", "property": "refractive index and optical absorption", "method": {"name": "r²SCAN+rVV10 by independent particles, moved to HSE06's gap, without excitons, local fields, phonons or spin–orbit coupling", "program": "dft", "known_error": "In our tests on three crystals of molecules or rare-gas atoms the refractive index was 6 to 9% too high, partly because their relaxed cells are denser than the measured ones."}, "notes": ["Local fields, which are strong in a molecule or a molecular ion, would lower the index most along its bonds, and can halve the birefringence.", "The onsets rest on HSE06's gap, which is too narrow in such crystals, and leave out excitons, which lower a real edge and so take back much of that error, or reverse it. In our two tests, that gap lay 0.3 and 0.4 eV above the measured edge of absorption.", "Coordinates of k are in the reciprocal axes of the conventional cell.", "The remaining notes are on the crystal's structure and ground state.", "In a crystal of molecules, the gap in r²SCAN+rVV10 was typically 35 to 45% narrower than by G₀W₀ in our tests."], "values": {"refractive_index_at_long_wavelengths": 1.69, "electronic_permittivity": 2.85, "refractive_index_at_589_nm": 1.71, "refractive_index_at_589_nm_by_polarisation": {"at 12° from a": 1.51, "at 18° from c": 1.79, "along b": 1.83}, "birefringence_at_long_wavelengths": 0.296, "birefringence_at_589_nm": 0.319, "abbe_number": 38, "onset_of_direct_absorption_at_1_per_μm_eV": 5.75, "onset_above_band_gap_eV": 0.23, "onset_of_direct_absorption_at_10_per_μm_eV": 5.81, "direct_absorption_at_589_nm_per_μm": 0, "efficiency_of_an_ideal_solar_cell_0.5_μm_thick_by_direct_absorption_percent": 0.0}, "structure": {"cell": {"a": 3.486, "b": 20.474, "c": 10.051, "beta": 95.55}, "sites": [["C", "4e", 0.1761, 0.0225, 0.306], ["C", "4e", 0.316, 0.1275, 0.3988], ["H", "4e", 0.0541, 0.149, 0.2115], ["H", "4e", -0.0657, 0.567, 0.7596], ["H", "4e", 0.0706, 0.0422, 0.5746], ["H", "4e", 0.2901, 0.2136, 0.2969], ["H", "4e", 0.2775, -0.006, 0.1193], ["H", "4e", 0.4227, 0.0726, 0.1604], ["H", "4e", 0.5595, 0.1262, 0.5894], ["H", "4e", 0.5381, 0.2039, 0.5167], ["N", "4e", 0.0315, 0.5359, 0.8336], ["N", "4e", 0.2303, 0.064, 0.4079], ["N", "4e", 0.2354, 0.1647, 0.2904], ["N", "4e", 0.2636, 0.0333, 0.1805], ["N", "4e", 0.2694, 0.6447, 0.4692], ["N", "4e", 0.3607, 0.6024, 0.5661], ["N", "4e", 0.4825, 0.1552, 0.5099], ["N", "4e", 0.4546, 0.1967, 0.8644], ["N", "4e", 0.3842, 0.7028, 0.5123], ["N", "4e", 0.5321, 0.6346, 0.6689]], "relaxed_in": "r²SCAN+rVV10", "starting_structure": "a measured one from the Crystallography Open Database"}, "ground_state": {"method": "r²SCAN+rVV10", "program": "dft", "energy_above_hull_meV_per_atom": 122, "magnetic_order": "none"}, "notes_on_the_results": {"notes": ["Every transition is moved up by 1.01 eV, which makes the least direct gap 5.75 eV, as in HSE06. The band gap in HSE06 is 5.52 eV, and without phonons nothing is absorbed between the two.", "The transition across r²SCAN+rVV10's least direct gap, at the zone-boundary point k = (0, 0, 0.5), is weak: its Kane energy 2|p|²/m is 0.07 eV, as a mean over polarisations. Several states lie at each end, and the Kane energy is summed over those at one end. The first transition at that point whose mean Kane energy is 1 eV or more lies 0.09 eV higher. But absorption is strong just above that gap, so the transition across the least direct gap doesn't describe the edge.", "Some polarisation reaches 1 per μm at 5.75 eV, and at 5.90 eV all of them do, a spread of 0.15 eV. The first polarisation lies along b and the last at 37° from a, 90° apart.", "Up to 13 eV, the mean ε₂, smoothed by 0.1 eV, has peaks of 3.4 at 6.3 eV and 6.0 at 8.1 eV."]}, "run_times": {"this_property": ["HSE06 single point with band energies (80 atoms, 10 k-points, bands at 7 k-points): 45 s on 32 vCPUs (Intel Xeon).", "r²SCAN+rVV10 single point with independent-particle optics (80 atoms, 24 k-points, 12-point k-mesh for the optics, 313 bands, k·p interpolation between the k-points): 66 s on 16 vCPUs (Intel Xeon).", "r²SCAN+rVV10 single point with independent-particle optics (80 atoms, 24 k-points, 1 k-point for the optics, 125 empty bands): 41 s on 16 vCPUs (Intel Xeon).", "Together these used 53 vCPU-minutes."]}}